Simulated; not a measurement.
{"formula": "Zr5AgPb3", "space_group": "P6_3/mcm", "property": "orbital make-up of the electronic states", "method": {"name": "r²SCAN, with Löwdin's projections of the states", "program": "our DFT code", "known_error": "In our tests on 61 crystals, our DFT code and VASP agreed within 0.05 eV on a centre and 1 point on a share nine times in ten, but another choice of orbitals often changes a share by 10 to 60% of itself, and typically moves a centre by 0.1 eV, or by 0.3 for an early metal's d and 0.7 for a metal's p."}, "notes": ["Our DFT code projects the states on free atoms' orbitals, made orthogonal by Löwdin's method, and our own script averages over energy, so counts and shares are approximate.", "A shell's centre is the mean energy of the middle 80% of its filled states, over all its element's atoms, and its marks are the means around their 10% and 90% points. Its count includes its share of the bonds, so a formally empty shell has one too.", "Energies are from the Fermi level, and states are counted down to −12 eV, or −17 for Zr 4d, Pb 6s and Pb 6p. A shell may have gaps between its marks, so its centre is a mean and needn't be a level. Weight in a distant band can pull a mark far out, and the centre too.", "Densities of states are of both spins, and are converged to about 5%, except beside narrow peaks and in dips. Those at the Fermi level are averaged over about 0.1 eV, so beside a steep edge they take in its tail.", "The rest of the states lies in shells that aren't named, such as most elements' outer s, or in no orbital, as between the atoms. Most metals' empty p shells aren't projected on, so their neighbours' counts and shares take in part of that weight.", "These states are calculated without spin–orbit coupling, which would split Pb 6p."], "values": {"filled_shells": {"Zr 4d": {"electrons_per_atom": 3.1, "centre_eV": -1.55, "lower_mark_eV": -5.1, "upper_mark_eV": -0.3}, "Ag 4d": {"electrons_per_atom": 9.7, "centre_eV": -5.41, "lower_mark_eV": -5.9, "upper_mark_eV": -4.4}, "Pb 6s": {"electrons_per_atom": 1.4, "centre_eV": -9.21, "lower_mark_eV": -10.0, "upper_mark_eV": -6.9}, "Pb 6p": {"electrons_per_atom": 3.0, "centre_eV": -2.56, "lower_mark_eV": -4.6, "upper_mark_eV": -1.1}}, "states_at_the_fermi_level_per_eV_per_atom": 0.82, "mean_states_per_eV_per_atom_in_ranges_from_the_fermi_level": {"−1.5 to 0 eV": 0.85, "−0.3 to 0 eV": 0.74, "0 to 0.3 eV": 0.76, "0 to 1.5 eV": 0.61}, "shares_at_the_fermi_level_percent": {"Zr 4d": 85, "Pb 6p": 5, "Ag 4d": 1, "Pb 6s": 1, "the rest": 9}, "states_at_the_fermi_level_per_eV_per_atom_of_its_element": {"Zr 4d": 1.26, "Ag 4d": 0.053, "Pb 6s": 0.015, "Pb 6p": 0.12}}, "structure": {"cell": {"a": 8.839, "c": 5.971}, "sites": [["Zr", "4d", "1/3", "2/3", 0], ["Zr", "6g", 0.2796, 0, 0.25], ["Ag", "2b", 0, 0, 0], ["Pb", "6g", 0.622, 0, 0.25]], "relaxed_in": "r²SCAN", "starting_structure": "a calculated one from the Materials Project"}, "ground_state": {"method": "r²SCAN", "program": "our DFT code", "energy_above_hull_meV_per_atom": 0, "magnetic_order": "none"}, "notes_on_the_results": {"notes": ["Within 1.5 eV of the Fermi level the density of states, per eV and atom and averaged over about 0.1 eV, is highest (1.03) at −1.30 eV. It stays above half of that from −2.73 to +0.38 eV, which reaches beyond those 1.5 eV. Within 1.5 eV of the Fermi level it is lowest (0.43) at +0.65 eV."]}, "run_times": {"this_property": ["Our DFT code, r²SCAN single point with density of states (18 atoms, 150 k-points, 891-point k-mesh for the density of states): 33 s on 16 vCPUs (AMD EPYC)."]}}